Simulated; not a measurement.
{"material": "amorphous SiO₂/largely crystalline HfO₂ with an oxide layer of 50% Ca and 50% Ta", "family": "dipole layers between amorphous silica and largely crystalline hafnia", "design": {"dopant": "Ta", "codopant": "Ca", "share": 50}, "added_cations_1e14_per_cm2": {"Ca": 3.63, "Ta": 3.63}, "method": "Learned potentials made this structure. NEP89 quenched the two films, and PET-MAD relaxed them, and then, with every mass set to 25 u, melted the middle of the stack at 5000 K, held it at 3200 K for 4.5 ps, cooled it to 1400 K in 9 ps and then to 100 K, and relaxed it. r²SCAN at 500 eV (PAW, Γ point, dipole correction) then relaxed it for up to 12 steps, towards 0.12 eV/Å. Atoms tagged 0 stayed where the potentials put them, and those tagged 2 moved as one body. The undoped stacks' and crystalline oxides' values were calculated beforehand in the DFT code, with the same PAW files. A threshold shift is the vacuum step of a blank, which is the same stack with a layer of HfO₂, less this stack's.", "check_against_measurements": "This method missed its check: for six elements, differences between mean shifts were 0.32 V off, where 0.25 was allowed and predicting no change gives 0.44. That supports a large change's direction, and not its size. The other quantities are unchecked. No measured shift was compared for Ca.", "limits": "There is no silicon channel, gate metal or fixed charge, and the layer was put at the interface by hand. The potentials have no explicit long-range electrostatics. PET-MAD's energies favour large dipoles more than r²SCAN's do, so it probably exaggerates differences between layers. The slab's free faces can set its gap. The melt's height is fixed by an assumed volume for each oxide, which the added thickness mostly repeats.", "note": "This is one small glass. Its step scatters from glass to glass by 0.6 to 1.2 V, depending on the layer, so only the mean of many is a prediction. A state's shares are as the DFT code divides it among the atoms, and another division would give other shares.", "zero_of_the_shifts": "The blank only adds HfO₂ to HfO₂, which should shift nothing, yet its vacuum step lies 0.26 ± 0.05 V from that of the stack with no layer, for an unknown cause. So the zero of these shifts is unsure by about that much, and those from the blank were mostly more negative than the measured ones.", "threshold_shift_of_all_cells_V": {"mean": -0.554, "standard_error": 0.076, "cells": 128, "mean_from_the_stack_with_no_layer": -0.289}, "r2SCAN": {"vacuum_step_hafnia_less_silica_eV": -0.661, "slab_gap_eV": 3.625, "highest_filled_state_shares": {"O": 0.95, "Si": 0.0, "Hf": 0.05, "Ta": 0.0, "Ca": 0.0}, "lowest_empty_state_shares": {"O": 0.35, "Si": 0.01, "Hf": 0.08, "Ta": 0.55, "Ca": 0.02}, "threshold_shift_V": -0.073, "largest_force_left_eV_per_angstrom": 0.084, "dopants": {"Ca": {"effective_coordination_number": 5.48, "oxygen_bond_angstrom": 2.39, "share_of_its_oxygens_on_Si": 0.35, "share_of_its_oxygens_on_Hf": 0.6}, "Ta": {"effective_coordination_number": 4.99, "oxygen_bond_angstrom": 1.932, "share_of_its_oxygens_on_Si": 0.26, "share_of_its_oxygens_on_Hf": 0.63}}, "Si_O_Si_bridges": 44, "oxygens_on_one_Si": 9, "O_O_bonds": 0}, "structure_from_the_learned_potentials": {"cell_angstrom": [10.5, 10.5, 29.0], "elements": "O O Si O O O O O O O Si O O O Si Si O O Si Si O O Si Si O O Si O Si Si O Si Si Si Si Si O Si Si O Si O Si O O O O O Si O O O O O O Si O O O O O O O Si O O Si O O O O O O Hf Hf Hf O O O Hf O O O O O Hf O O O Hf Hf Hf O O O Hf O O O O O Hf O O O O O O O Hf O O O O Hf O Hf O O Hf Hf O O O Hf O O O O O Hf O Hf Hf Hf Hf O Hf O O O Hf O Hf Ta Ca O O Ca O O O Ca O O O Ta Ta Ta O Ca O O O O O", "tags": "1010001011010010111101101000001110001111111110101111000010000010000101112211222121112211111212222121121221212212111112122111222222211112111222211111111111111111111111", "positions_angstrom": [[8.415, 8.866, 9.888], [10.096, 2.97, 5.983], [1.049, 9.753, 11.113], [10.276, 7.886, 8.107], [8.275, 9.634, 7.463], [0.673, 5.413, 7.225], [8.511, 4.966, 10.255], [6.567, 9.819, 5.318], [1.153, 6.384, 9.669], [10.222, 9.54, 17.885], [7.968, 6.648, 6.332], [6.089, 6.42, 13.012], [10.433, 0.871, 7.528], [6.603, 4.826, 8.324], [6.331, 7.418, 11.777], [10.237, 1.318, 5.973], [4.739, 3.885, 12.986], [6.647, 2.036, 12.788], [9.705, 1.399, 11.794], [1.964, 5.306, 10.624], [8.426, 7.992, 5.476], [3.419, 2.376, 11.206], [6.29, 3.591, 12.478], [3.906, 7.888, 7.882], [3.114, 6.595, 11.132], [9.047, 0.356, 5.349], [1.273, 0.52, 8.359], [5.052, 3.951, 6.503], [8.095, 9.594, 5.85], [8.754, 8.41, 8.415], [6.248, 4.018, 10.91], [3.597, 8.128, 10.88], [3.134, 2.736, 9.608], [2.573, 0.771, 5.819], [4.541, 2.48, 6.954], [5.128, 10.182, 5.984], [2.501, 9.168, 11.499], [9.163, 2.678, 17.183], [8.794, 9.109, 11.422], [7.713, 8.193, 12.21], [6.936, 5.107, 9.899], [4.98, 8.326, 11.737], [3.271, 3.299, 12.54], [2.809, 4.325, 9.607], [2.377, 4.638, 12.193], [2.347, 10.496, 7.255], [7.437, 4.252, 13.464], [4.578, 6.407, 7.734], [9.679, 3.864, 9.997], [0.456, 4.389, 10.869], [6.469, 6.596, 10.386], [9.37, 2.362, 10.547], [7.896, 7.128, 7.901], [5.435, 1.147, 6.665], [3.135, 2.264, 6.158], [9.962, 4.317, 6.946], [8.634, 0.164, 11.822], [4.354, 2.448, 8.56], [2.32, 7.533, 7.644], [6.473, 6.124, 5.975], [8.878, 5.3, 6.222], [1.109, 0.936, 5.138], [3.994, 8.503, 9.369], [0.96, 6.769, 8.119], [9.624, 3.639, 8.392], [4.681, 8.892, 6.869], [5.628, 5.337, 7.126], [1.868, 1.844, 9.111], [3.78, 10.468, 5.059], [10.367, 8.733, 11.618], [2.515, 2.851, 13.889], [0.974, 9.921, 9.499], [5.698, 5.585, 21.93], [6.953, 2.083, 23.511], [5.638, 3.942, 16.902], [6.433, 0.902, 16.915], [8.421, 5.587, 22.117], [5.699, 2.084, 21.929], [5.661, 0.334, 23.886], [7.369, 6.123, 14.58], [5.659, 7.34, 23.886], [2.681, 9.117, 17.236], [9.021, 4.261, 17.564], [0.328, 5.433, 18.721], [0.406, 3.836, 23.878], [9.537, 7.336, 22.404], [1.773, 7.703, 19.749], [7.03, 6.748, 19.893], [4.23, 0.238, 20.077], [1.309, 0.088, 17.164], [5.422, 8.577, 16.29], [6.955, 9.082, 23.511], [7.093, 7.967, 15.257], [3.173, 2.086, 22.126], [5.701, 9.081, 21.928], [9.536, 3.836, 22.403], [0.407, 0.335, 23.879], [7.969, 1.872, 17.832], [8.423, 9.085, 22.118], [5.209, 2.169, 18.036], [3.472, 5.548, 18.769], [4.285, 7.338, 22.416], [6.041, 5.539, 15.793], [8.102, 7.334, 23.934], [2.848, 3.836, 23.938], [4.354, 7.438, 20.398], [5.66, 3.838, 23.886], [4.952, 8.271, 18.187], [8.1, 3.836, 23.93], [1.698, 9.084, 23.511], [9.427, 3.8, 20.254], [0.406, 7.335, 23.879], [1.672, 6.652, 14.144], [0.021, 2.014, 17.813], [1.882, 5.583, 19.851], [1.373, 1.215, 15.505], [0.121, 2.254, 19.854], [0.449, 5.58, 21.922], [2.647, 1.857, 17.575], [1.699, 5.583, 23.51], [6.954, 5.586, 23.511], [1.743, 10.449, 19.302], [6.535, 4.77, 18.507], [3.825, 3.85, 16.148], [9.536, 0.336, 22.405], [3.171, 9.088, 22.125], [2.847, 0.336, 23.94], [3.171, 5.587, 22.124], [0.446, 2.084, 21.924], [8.102, 0.334, 23.933], [4.287, 0.336, 22.417], [9.752, 0.387, 20.31], [5.265, 5.654, 19.806], [0.16, 9.077, 19.762], [3.356, 8.936, 19.245], [4.287, 3.838, 22.414], [8.924, 6.789, 17.531], [3.676, 2.107, 19.391], [4.493, 3.764, 20.324], [0.448, 9.081, 21.923], [8.419, 2.085, 22.117], [1.7, 2.085, 23.51], [2.845, 7.336, 23.939], [8.602, 5.7, 19.303], [7.892, 2.083, 14.315], [0.356, 4.462, 13.598], [0.726, 9.215, 15.426], [1.268, 6.782, 16.834], [6.644, 8.891, 19.765], [0.691, 0.717, 11.735], [5.026, 10.415, 15.914], [1.876, 3.264, 19.839], [3.82, 6.164, 13.486], [7.041, 9.633, 17.55], [0.934, 4.17, 15.941], [7.814, 0.453, 15.137], [10.246, 5.656, 16.766], [2.001, 7.87, 15.51], [2.246, 2.816, 15.892], [3.913, 7.789, 15.136], [8.851, 9.01, 16.228], [9.396, 5.84, 15.006], [9.524, 2.27, 13.138], [6.513, 2.663, 15.619], [9.54, 7.388, 20.236], [9.195, 2.786, 15.566]]}, "structure_after_r2SCAN": {"cell_angstrom": [10.5, 10.5, 29.0], "elements": "O O Si O O O O O O O Si O O O Si Si O O Si Si O O Si Si O O Si O Si Si O Si Si Si Si Si O Si Si O Si O Si O O O O O Si O O O O O O Si O O O O O O O Si O O Si O O O O O O Hf Hf Hf O O O Hf O O O O O Hf O O O Hf Hf Hf O O O Hf O O O O O Hf O O O O O O O Hf O O O O Hf O Hf O O Hf Hf O O O Hf O O O O O Hf O Hf Hf Hf Hf O Hf O O O Hf O Hf Ta Ca O O Ca O O O Ca O O O Ta Ta Ta O Ca O O O O O", "tags": "1010001011010010111101101000001110001111111110101111000010000010000101112211222121112211111212222121121221212212111112122111222222211112111222211111111111111111111111", "positions_angstrom": [[8.388, 8.84, 9.885], [10.096, 2.97, 5.983], [1.034, 9.695, 11.106], [10.276, 7.886, 8.107], [8.275, 9.634, 7.463], [0.673, 5.413, 7.225], [8.442, 4.831, 10.31], [6.567, 9.819, 5.318], [1.146, 6.366, 9.667], [10.001, 9.21, 17.78], [7.968, 6.648, 6.332], [6.025, 6.262, 12.967], [10.433, 0.871, 7.528], [6.603, 4.826, 8.324], [6.302, 7.32, 11.795], [10.237, 1.318, 5.973], [4.638, 3.674, 12.986], [6.527, 1.831, 12.633], [9.678, 1.321, 11.779], [1.948, 5.263, 10.608], [8.426, 7.992, 5.476], [3.36, 2.275, 11.145], [6.166, 3.395, 12.408], [3.906, 7.888, 7.882], [3.097, 6.532, 11.139], [9.047, 0.356, 5.349], [1.273, 0.52, 8.359], [5.052, 3.951, 6.503], [8.095, 9.594, 5.85], [8.754, 8.41, 8.415], [6.123, 3.932, 10.87], [3.59, 8.067, 10.894], [3.113, 2.719, 9.576], [2.573, 0.771, 5.819], [4.541, 2.48, 6.954], [5.128, 10.182, 5.984], [2.48, 9.101, 11.496], [8.936, 2.357, 17.109], [8.764, 9.027, 11.426], [7.69, 8.1, 12.21], [6.882, 5.026, 9.918], [4.971, 8.255, 11.75], [3.161, 3.146, 12.502], [2.797, 4.304, 9.576], [2.359, 4.534, 12.145], [2.347, 10.496, 7.255], [7.291, 4.023, 13.417], [4.578, 6.407, 7.734], [9.654, 3.795, 9.998], [0.427, 4.36, 10.84], [6.453, 6.526, 10.388], [9.401, 2.269, 10.504], [7.896, 7.128, 7.901], [5.435, 1.147, 6.665], [3.135, 2.264, 6.158], [9.962, 4.317, 6.946], [8.606, 0.083, 11.829], [4.354, 2.448, 8.56], [2.32, 7.533, 7.644], [6.473, 6.124, 5.975], [8.878, 5.3, 6.222], [1.109, 0.936, 5.138], [3.992, 8.464, 9.384], [0.96, 6.769, 8.119], [9.624, 3.639, 8.392], [4.681, 8.892, 6.869], [5.628, 5.337, 7.126], [1.834, 1.869, 9.061], [3.78, 10.468, 5.059], [10.346, 8.666, 11.586], [2.317, 2.663, 13.781], [0.989, 9.913, 9.494], [5.402, 5.209, 21.83], [6.657, 1.707, 23.411], [5.423, 3.591, 16.789], [6.234, 0.583, 16.776], [8.126, 5.211, 22.016], [5.403, 1.708, 21.829], [5.365, -0.042, 23.786], [7.222, 5.826, 14.565], [5.364, 6.964, 23.785], [2.459, 8.802, 17.172], [8.791, 3.937, 17.483], [0.092, 5.098, 18.652], [0.11, 3.46, 23.777], [9.242, 6.96, 22.304], [1.51, 7.352, 19.646], [6.754, 6.398, 19.807], [3.968, -0.108, 19.994], [1.087, -0.223, 17.081], [5.249, 8.262, 16.267], [6.66, 8.706, 23.411], [6.899, 7.663, 15.212], [2.878, 1.71, 22.025], [5.406, 8.705, 21.828], [9.24, 3.46, 22.303], [0.111, -0.041, 23.778], [7.731, 1.56, 17.743], [8.127, 8.709, 22.017], [4.982, 1.815, 17.913], [3.215, 5.169, 18.656], [3.99, 6.962, 22.315], [5.848, 5.209, 15.717], [7.807, 6.958, 23.834], [2.552, 3.46, 23.837], [4.035, 7.034, 20.303], [5.364, 3.462, 23.786], [4.742, 7.978, 18.162], [7.805, 3.46, 23.83], [1.402, 8.708, 23.411], [9.163, 3.421, 20.148], [0.11, 6.959, 23.778], [1.534, 6.382, 14.073], [-0.21, 1.671, 17.718], [1.653, 5.224, 19.776], [1.235, 0.884, 15.384], [-0.128, 1.882, 19.771], [0.153, 5.204, 21.821], [2.411, 1.556, 17.491], [1.404, 5.207, 23.41], [6.659, 5.21, 23.411], [1.482, 10.117, 19.22], [6.294, 4.411, 18.415], [3.615, 3.529, 16.038], [9.241, -0.04, 22.305], [2.875, 8.712, 22.025], [2.551, -0.04, 23.84], [2.876, 5.211, 22.024], [0.15, 1.708, 21.823], [7.807, -0.042, 23.832], [3.991, -0.04, 22.316], [9.473, 0.012, 20.209], [5.005, 5.296, 19.706], [-0.099, 8.717, 19.661], [3.11, 8.588, 19.186], [3.992, 3.462, 22.314], [8.662, 6.438, 17.455], [3.448, 1.762, 19.293], [4.235, 3.403, 20.221], [0.152, 8.705, 21.823], [8.123, 1.709, 22.017], [1.404, 1.709, 23.409], [2.55, 6.96, 23.838], [8.324, 5.342, 19.214], [7.736, 1.799, 14.201], [0.286, 4.373, 13.526], [0.527, 8.905, 15.345], [1.053, 6.477, 16.764], [6.458, 8.569, 19.704], [0.667, 0.646, 11.75], [4.833, 10.076, 15.803], [1.623, 2.903, 19.761], [3.762, 5.951, 13.476], [6.832, 9.322, 17.446], [0.72, 3.868, 15.882], [7.656, 0.156, 15.011], [10.038, 5.339, 16.729], [1.814, 7.58, 15.471], [2.025, 2.514, 15.798], [3.736, 7.475, 15.132], [8.659, 8.719, 16.105], [9.247, 5.586, 14.939], [9.415, 2.187, 13.101], [6.313, 2.343, 15.48], [9.253, 7.047, 20.128], [8.98, 2.47, 15.502]]}, "run_times": ["melt and quench of 2 cells with the learned potential PET-MAD, 64 runs (166 atoms): 2,098 to 5,606 s each on 4 vCPUs (AMD EPYC, Intel Xeon).", "r²SCAN relaxation, 128 runs (166 atoms): 123 to 838 s each on 16 vCPUs (AMD EPYC, Intel Xeon).", "HSE06 single point, 4 runs (166 atoms): 647 to 908 s each on 16 vCPUs (AMD EPYC, Intel Xeon)."]}